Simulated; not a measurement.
{"what": "the O 1s XPS line, atom by atom", "series": ["the O 1s line in this stack, by the atom's bonds and depth, with typical atoms of the commonest and the most unlike bondings", "the core lines of amorphous HfO₂ between electrodes, by the electrode", "the O 1s line of O in each bonding at an interface, from that of the amorphous HfO₂ there, by the stack"], "stack": "amorphous HfO₂ between TaN(001) electrodes with 4.8 more O per nm²", "model": "The clean cell has 313 atoms and an area of 126 Å², with sides of 11.2 and 11.2 Å. It repeats the electrode and the oxide with no vacuum, so it's a shorted capacitor with two interfaces, whose outer planes of metal are 19.8 Å apart. The electrode is 5 atomic planes of stoichiometric rock-salt TaN(001). It has r²SCAN's lattice. The oxide has 6 O atoms beyond its formula for each interface. So thin a glass lies partly in layers along the electrodes. The learned potential PET-MAD melted the oxide and cooled it over 19 ps to its bulk's density, with springs that kept the electrode whole and the layers from mixing. r²SCAN took the lowest of 3 such stacks, tried 14 local disturbances on it (none of the last round lowered it by over 0.06 eV), and relaxed its atoms and period. It is one model, and a real interface has many structures. A barrier comes from a straight line through the oxide's inner potentials, extended towards the metal, though in a glass they can bend. ", "method": "XPS binding energies by ΔSCF in VASP 6.6.1, with plane waves to 420 eV and PAW potentials, in the meta-GGA r²SCAN, the meta-GGA LAK and the GGA PBEsol, each self-consistent. A binding energy is the total energy with one core electron taken from one atom, less the ground state's, with the atoms held. The valence electrons relax about the hole. The hole is spherical and has no spin, and the other core electrons are frozen, so there are no multiplets, spin–orbit splittings, satellites or widths. The structures were relaxed beforehand in our DFT code's r²SCAN. The runs have the one k-point (¼, ¼, 0), 0.2 eV of Gaussian smearing and no spin. The electron goes to the Fermi level, so the cell stays neutral. The hole's periodic images are removed by this study's own model of a Gaussian charge between grounded plates, with the oxide's calculated optical permittivity. The metal's electrons screen the hole, partly on its own atom, whose gain is counted in the bands within about 1 eV of the Fermi level. Holes are made only in the metal and within about 5.5 Å of it, since in so small a cell a further one and its images can pull the oxide's conduction band down to the Fermi level. The PAW files are Hf_sv_GW, N, O and Ta_sv_GW. Where mixing didn't settle, a run went on by direct minimisation, and any error from FEXCP is that first try's.", "known_errors": "Against measurements, this study's HSE06 values (r²SCAN's at metals) were off on average by 0.32 eV (28.4%) in 55 shifts of atoms at interfaces or defects (with the right sign in 50 of the 51 of 0.3 eV or more), 0.33 eV (12.1%) in 16 shifts between layers (with the right sign in 16 of the 16 of 0.3 eV or more) and 0.42 eV (42% of a typical shift of 1 eV) in 38 lines counted from another element's or from a metal's Fermi level. Our marks are 25% with nine right signs in ten for each of the first two groups, and 0.5 eV for the third. By those, the first misses. Without GeO₂'s values, whose miss led us to change Ge's PAW file, the first group was 0.29 eV (26.6%) off, and the first misses. 49 more measured values have no calculated one. A measured peak's assignment to a bonding is itself often inferred, and some were measured on another shell, as Ga's and Ge's 3d. Of the shifts in the first two groups, O's 12 were 0.50 eV (32.1%) off. As a test of the frozen core, HSE06's shifts between gas molecules were set against all-electron ΔSCF in PySCF: O 1s was, on average over 15 shifts, 0.02 eV (1%) off. The oxide's binding energies include this model's interface dipole, and are probably too high: against 18 measurements, such stacks' barriers for electrons in our DFT code's HSE06 were 0.8 eV off on average (25%) with oxidised interfaces and 1.3 eV (42%) with stoichiometric ones, mostly too low. In r²SCAN, in two stacks on Ru, a 4 × 4 mesh of k-points lowered the metal's line by 0.12 to 0.13 eV, which can be most of a metal atom's shift, and six of the oxide's by up to 0.06 eV (6% of a shift of 1 eV). In four stacks, twice the area moved eight of the oxide's lines by −0.07 to +0.12 eV. It raised most those whose hole draws part of an electron into the oxide, as happens where the barrier is low. ", "conventions": "A shift is positive where the binding energy is higher, and counts from a layer's mean line in the clean stack: O 1s from that of the amorphous HfO₂. A mean line is that of the layer's regular inner atoms, with their mean initial state and the mean screening of up to three of them. In the oxide they are those 3 to 5.5 Å from the metal, which screens them more than it would a thick film, and so unevenly that this zero is uncertain by a few tenths of an eV. A shift's initial-state part is that of the core's Kohn–Sham level in the ground state, and its final-state part is the rest, which comes from how the hole is screened. Each binding energy is calculated as a difference from the same line in a gas, and put on an absolute scale by the measured O 1s at 539.9 eV in H₂O (as given in Huang, J. Chem. Theory Comput., 20, 7990, 2024). A shift uses no measured value. Bader charges are our DFT code's, in r²SCAN, without the hole. Atoms keep their numbers in the clean stack. A depth counts from the plane that divides two layers, which an interface's own atoms can lie on either side of.", "mean_lines": [{"line": "O 1s", "layer": "amorphous HfO₂", "inner_atoms": 33, "of_which_a_hole_counts_in_the_mean": 3, "shift_eV": "the zero", "O 1s binding energy from the Fermi level, eV": {"r²SCAN": 531.04, "LAK": 531.08, "PBEsol": 531.12}, "standard_deviation_of_their_initial_state_shifts_in_PBEsol_eV": 0.27, "part of the line that is screening by the other layers, in the continuum model, eV": -0.31}], "atoms_with_a_hole": [{"atom": "O243", "place": "2.1 Å into the amorphous HfO₂ from the electrode's outer plane at interface 1", "bonds_angstrom": {"Ta116": 1.974, "Hf173": 2.019, "Hf189": 2.322}, "bond_angles_degrees": [102, 106, 150], "bader_charge": -1.27, "O 1s shift, eV": {"r²SCAN": -0.42, "LAK": -0.46, "PBEsol": -0.35}, "parts_of_PBEsol's_shift_eV": {"initial_state": -0.02, "final_state": -0.33}, "O 1s binding energy from the Fermi level, eV": {"r²SCAN": 530.61, "LAK": 530.62, "PBEsol": 530.77}, "its_gain_of_electrons_with_the_hole_in_r²SCAN": 0.0}, {"atom": "O168", "place": "4.3 Å into the amorphous HfO₂ from the electrode's outer plane at interface 1", "bonds_angstrom": {"Hf270": 2.092, "Hf194": 2.15, "Hf180": 2.151}, "bond_angles_degrees": [105, 108, 146], "bader_charge": -1.35, "O 1s shift, eV": {"r²SCAN": -0.27, "LAK": -0.27, "PBEsol": -0.26}, "parts_of_PBEsol's_shift_eV": {"initial_state": -0.23, "final_state": -0.03}, "O 1s binding energy from the Fermi level, eV": {"r²SCAN": 530.76, "LAK": 530.8, "PBEsol": 530.86}, "its_gain_of_electrons_with_the_hole_in_r²SCAN": 0.0}, {"atom": "O313", "place": "4.2 Å into the amorphous HfO₂ from the electrode's outer plane at interface 2", "bonds_angstrom": {"Hf211": 2.144, "Hf230": 2.16, "Hf275": 2.277, "Hf283": 2.332}, "bader_charge": -1.37, "O 1s shift, eV": {"r²SCAN": 0.15, "LAK": 0.14, "PBEsol": 0.16}, "parts_of_PBEsol's_shift_eV": {"initial_state": 0.12, "final_state": 0.04}, "O 1s binding energy from the Fermi level, eV": {"r²SCAN": 531.19, "LAK": 531.21, "PBEsol": 531.28}, "its_gain_of_electrons_with_the_hole_in_r²SCAN": 0.0}, {"atom": "O309", "place": "3.8 Å into the amorphous HfO₂ from the electrode's outer plane at interface 2", "bonds_angstrom": {"Hf206": 2.056, "Hf150": 2.116, "Hf211": 2.265, "Hf291": 2.565}, "bader_charge": -1.34, "O 1s shift, eV": {"r²SCAN": 0.34, "LAK": 0.33, "PBEsol": 0.33}, "parts_of_PBEsol's_shift_eV": {"initial_state": 0.34, "final_state": -0.01}, "O 1s binding energy from the Fermi level, eV": {"r²SCAN": 531.38, "LAK": 531.41, "PBEsol": 531.46}, "its_gain_of_electrons_with_the_hole_in_r²SCAN": 0.0}, {"atom": "O248", "place": "2.0 Å into the amorphous HfO₂ from the electrode's outer plane at interface 2", "bonds_angstrom": {"Hf247": 2.09, "Ta19": 2.105, "Hf208": 2.297, "Hf178": 2.328}, "bader_charge": -1.36, "O 1s shift, eV": {"r²SCAN": 0.03, "LAK": 0.0, "PBEsol": 0.08}, "parts_of_PBEsol's_shift_eV": {"initial_state": 0.27, "final_state": -0.19}, "O 1s binding energy from the Fermi level, eV": {"r²SCAN": 531.07, "LAK": 531.07, "PBEsol": 531.2}, "its_gain_of_electrons_with_the_hole_in_r²SCAN": -0.01}, {"atom": "O177", "place": "1.8 Å into the amorphous HfO₂ from the electrode's outer plane at interface 2", "bonds_angstrom": {"Ta26": 1.878, "Hf208": 2.039}, "bond_angles_degrees": [109], "bader_charge": -1.22, "O 1s shift, eV": {"r²SCAN": -1.08, "LAK": -1.09, "PBEsol": -1.03}, "parts_of_PBEsol's_shift_eV": {"initial_state": -0.47, "final_state": -0.56}, "O 1s binding energy from the Fermi level, eV": {"r²SCAN": 529.95, "LAK": 529.98, "PBEsol": 530.09}, "its_gain_of_electrons_with_the_hole_in_r²SCAN": -0.02}, {"atom": "O298", "place": "1.7 Å into the amorphous HfO₂ from the electrode's outer plane at interface 2", "bonds_angstrom": {"Ta22": 2.008, "Ta21": 2.094, "Hf283": 2.137}, "bond_angles_degrees": [96, 98, 140], "bader_charge": -1.26, "O 1s shift, eV": {"r²SCAN": -0.38, "LAK": -0.42, "PBEsol": -0.31}, "parts_of_PBEsol's_shift_eV": {"initial_state": 0.18, "final_state": -0.49}, "O 1s binding energy from the Fermi level, eV": {"r²SCAN": 530.65, "LAK": 530.66, "PBEsol": 530.81}, "its_gain_of_electrons_with_the_hole_in_r²SCAN": -0.01}], "agreement_of_the_functionals_on_those_shifts": {"margin": 0.1, "all methods": {"on_each_atom's_sign": {"agree": 6, "disagree": 0, "too_close_to_tell": 1}, "on_each_pair's_order": {"agree": 17, "disagree": 0, "too_close_to_tell": 4}}, "LAK against r²SCAN": {"on_each_atom's_sign": {"agree": 6, "disagree": 0, "too_close_to_tell": 1}, "on_each_pair's_order": {"agree": 20, "disagree": 0, "too_close_to_tell": 1}, "mean_difference": -0.02, "mean_absolute_difference_as_percent_of_the_mean_size": 5.2, "mean_absolute_difference_in_changes_between_atoms_as_percent_of_their_mean_size": 3.4}, "PBEsol against r²SCAN": {"on_each_atom's_sign": {"agree": 6, "disagree": 0, "too_close_to_tell": 1}, "on_each_pair's_order": {"agree": 17, "disagree": 0, "too_close_to_tell": 4}, "mean_difference": 0.0357, "mean_absolute_difference_as_percent_of_the_mean_size": 10.1, "mean_absolute_difference_in_changes_between_atoms_as_percent_of_their_mean_size": 6.9}}, "PBEsol's initial-state shifts of all the O atoms, with no hole": [{"layer": "amorphous HfO₂", "bonded_to": "two Hf", "atoms": 2, "mean_eV": -0.25, "range_eV": [-0.39, -0.11]}, {"layer": "amorphous HfO₂", "bonded_to": "three Hf", "atoms": 54, "mean_eV": -0.03, "range_eV": [-0.63, 0.53]}, {"layer": "amorphous HfO₂", "bonded_to": "four Hf", "atoms": 39, "mean_eV": 0.27, "range_eV": [-0.31, 0.72]}, {"layer": "amorphous HfO₂", "bonded_to": "five Hf", "atoms": 1, "mean_eV": 0.33}, {"layer": "amorphous HfO₂", "bonded_to": "three Hf and one Ta", "atoms": 3, "mean_eV": 0.08, "range_eV": [-0.09, 0.27]}, {"layer": "amorphous HfO₂", "bonded_to": "two Hf and one Ta", "atoms": 18, "mean_eV": 0.05, "range_eV": [-0.28, 0.48]}, {"layer": "amorphous HfO₂", "bonded_to": "two Hf and two Ta", "atoms": 1, "mean_eV": 0.27}, {"layer": "amorphous HfO₂", "bonded_to": "one Hf and one Ta", "atoms": 2, "mean_eV": -0.34, "range_eV": [-0.47, -0.21]}, {"layer": "amorphous HfO₂", "bonded_to": "two Ta and one Hf", "atoms": 6, "mean_eV": 0.15, "range_eV": [-0.05, 0.28]}], "median minutes for one hole on 32 CPUs, with each functional starting from the last one's orbitals": {"PBEsol": 13.4, "r²SCAN": 7.0, "LAK": 10.0}, "run_times": ["single points of the ground state in VASP, in PBEsol, then r²SCAN, then LAK (313 atoms): 2,441 s on 32 vCPUs (AMD EPYC).", "single points with a core hole in VASP, in PBEsol, then r²SCAN, then LAK, 7 runs (313 atoms): 1,181 to 2,554 s each on 32 vCPUs (AMD EPYC, Intel Xeon)."]}